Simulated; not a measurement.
{"formula": "RbKPdS2", "space_group": "Imm2", "property": "relaxed structure and formation energy", "method": {"name": "r²SCAN+rVV10", "program": "dft"}, "notes": ["A learned potential took the relaxation's first steps, and DFT finished it. No distortion of lower symmetry was looked for, except any that an order of spins or orbitals brings, so the crystal may be unstable against one.", "The hull is built from a list of measured and predicted phases of these elements, in the same method. Most of those were relaxed by a learned potential and then loosely by DFT, which in a few left the potential's cell as it was.", "In our tests the cohesive energies of 22 transition metals missed by 0.4 eV per atom on average, and a compound carries its elements' errors in proportion.", "Our list of phases has no other structure of this formula, so none was compared.", "The gap in r²SCAN+rVV10 is typically 20 to 30% too narrow, by our tests."], "structure": {"cell": {"a": 3.62, "b": 7.207, "c": 9.52}, "sites": [["Rb", "2a", 0, 0, 0], ["K", "2a", 0, 0, 0.382], ["Pd", "2b", 0, 0.5, 0.1892], ["S", "4d", 0, 0.2145, 0.6897]], "relaxed_in": "r²SCAN+rVV10", "before_relaxation": {"source": "a calculated one from the Open Quantum Materials Database", "space_group": "Imm2", "cell": {"a": 3.679, "b": 7.264, "c": 9.741}, "sites": [["Rb", "2a", 0, 0, 0], ["K", "2a", 0, 0, 0.3815], ["Pd", "2b", 0, 0.5, 0.1886], ["S", "4d", 0, 0.2117, 0.689]]}}, "values": {"formation_energy_eV_per_atom": -1.072, "energy_above_hull_meV_per_atom": 7, "cohesive_energy_eV_per_atom": 3.54, "band_gap_eV": 1.32, "gap_is_direct": false, "least_direct_gap_eV": 1.85, "density_g_per_cm3": 3.95, "volume_Å3_per_atom": 24.84, "magnetic_order": "none", "dimensions_of_bonding": 3, "is_polar": true, "nearest_neighbours_Å": {"Pd–S": 2.38, "Rb–S": 3.28, "K–S": 3.3}, "neighbours": {"Rb": "6 S (4 at 3.28 and 2 at 3.33 Å)", "K": "6 S (4 at 3.30 and 2 at 3.31 Å)", "Pd": "4 S at 2.38 Å [PdS₄ square, angles 81 to 99°]", "S": "2 Pd at 2.38 Å (99° apart), 3 Rb (2 at 3.28 and 1 at 3.33 Å) and 3 K (2 at 3.30 and 1 at 3.31 Å)"}, "shortest_distances_of_other_pairs_Å": {"K–Pd": 3.44, "Rb–Pd": 3.47, "Rb–Rb": 3.62, "K–K": 3.62, "Pd–Pd": 3.62, "Rb–K": 3.64}, "lowest_mixture_of_other_formulas": [{"formula": "K2PdS2", "space_group": "Immm", "share_of_atoms": 0.5, "formation_energy_eV_per_atom": -1.085, "structure_is_from": "the Materials Project"}, {"formula": "Rb2PdS2", "space_group": "Immm", "share_of_atoms": 0.5, "formation_energy_eV_per_atom": -1.072, "structure_is_by_analogy": true}], "energy_above_that_mixture_meV_per_atom": 7}, "notes_on_the_results": {"notes": ["Through its 4 S, Pd shares edges with 2 Pd. That count leaves out Rb and K.", "The formation energy is relative to bcc Rb, bcc K, fcc Pd (ferromagnetic in r²SCAN+rVV10, unlike the real metal; the moments lower that metal by about 10 meV per Pd atom) and orthorhombic S₈.", "No moments survive from a start with parallel spins.", "The band gap is indirect, from Γ to a point near k = (0.26, 0.51, 0). The least direct gap lies at the zone-boundary point k = (0.5, 0.5, 0.5). Here k is in the reciprocal axes of the conventional cell."], "on_the_method": {"known_error": "On compounds with a large volume per atom in our tests, it missed measured formation enthalpies by 0.06 eV per atom and volumes by 1.7% on average. Its competing phases and elements may have used any of our builds. Put on one zero, their energies agreed within 0.13 meV per atom in nine of ten, but about one magnetic run in fifty ended in another state."}}, "run_times": {"relaxation_and_ground_state": ["The learned potential PET-MAD, first guess at the structure, which DFT may not use (5 atoms): 13 s on 4 vCPUs (AMD EPYC).", "r²SCAN+rVV10 single point, 2 runs (5 atoms): 11 s (288 k-points) and 12 s (80 k-points, spin-polarised) on 4 vCPUs.", "r²SCAN+rVV10 relaxation (5 atoms, 80 k-points, 5 steps): 10 s on 4 vCPUs (Intel Xeon).", "r²SCAN+rVV10 single point with band energies, 3 runs (5 atoms, 80 k-points): from 6 s (bands at 10 k-points) to 26 s (bands at 102 k-points) on 4 vCPUs, summing to 42 s.", "Together these used 5.9 vCPU-minutes."]}}